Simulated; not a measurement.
{"material": "Al₃Sc(111) on Ta₂Si(112) (CuAl₂ structure)", "family": "metal films on silicides and a germanide", "design": {"metal": "Al3Sc(111)", "substrate": "Ta2Si(112)"}, "interface": "Al₃Sc(111) on Ta₂Si(112) (CuAl₂ structure)", "metal_structure": "L1₂", "model": "A clean film on a clean face, at 0 K. It is strained to a common cell with at least six of its atoms to a layer, and never to a smaller one or a multiple of that, even where the two lattices match, so it usually meets the face at many different sites. The work of adhesion is the work to part them, or twice the metal's surface energy if that is less. The contact angle follows from it by the Young–Dupré equation.", "method": "r²SCAN+rVV10 with PAW at 450 eV, in the DFT code. The learned potential PET-MAD searched for the face's reconstruction and the film's placing, and DFT relaxed the lowest that it found, with the ceramic's lower half held and the film's outer layers rigid. There is no dipole correction. Each material's crystal and surface energy, and an insulator's band edges, were calculated once beforehand, and aren't among this design's timed runs.", "check_against_measurements": {"summary": "No measurement of wetting was found for these crystals, so the values are unchecked. On insulating oxides and halides, the same method's changes were 0.73 J/m² off, against 0.84 for predicting none.", "properties": {}}, "warnings": ["The film is perfectly ordered, and none of its elements is let gather at a face. Its contact angle is only formal."], "work_of_adhesion_J_per_m2": 3.0, "work_to_part_J_per_m2": 3.18, "work_to_part_before_sides_relax_J_per_m2": 3.56, "work_to_part_by_PET_MAD_J_per_m2": 2.89, "given_back_as_sides_relax_J_per_m2": {"film": 0.16, "ceramic": 0.22}, "contact_angle_degrees": 0, "metal_surface_energy_J_per_m2": 1.5, "ceramic_surface_energy_mean_of_both_faces_J_per_m2": 2.95, "first_layer_above_highest_ceramic_atom_angstrom": 2.05, "first_layer_to_nearest_ceramic_atom": {"Al–Ta": {"least_angstrom": 2.66, "mean_angstrom": 2.78, "film_atoms": 9, "film_atoms_near_the_least": 9, "near_means_within_angstrom": 0.35}, "Al–Si": {"least_angstrom": 2.66, "mean_angstrom": 3.0, "film_atoms": 9, "film_atoms_near_the_least": 4, "near_means_within_angstrom": 0.35}, "Sc–Ta": {"least_angstrom": 2.99, "mean_angstrom": 3.01, "film_atoms": 3, "film_atoms_near_the_least": 3, "near_means_within_angstrom": 0.35}, "Sc–Si": {"least_angstrom": 2.71, "mean_angstrom": 2.84, "film_atoms": 3, "film_atoms_near_the_least": 2, "near_means_within_angstrom": 0.35}}, "in_the_top_angstrom_of_a_cell_of_the_bare_face": "4 Ta and 2 Si", "area_angstrom2": 87.5, "film_principal_strains": [0.0064, 0.0055], "angle_as_laid_between_film_shortest_in_plane_bond_and_face_shortest_repeat_degrees": 30.0, "k_mesh": [3, 3, 1], "crystals": ["Ta₂Si is indexed in I4/mcm, with a = 6.153 Å, c = 5.041 Å, as DFT relaxed it. It started from the Materials Project's entry mp-2783, which PET-MAD relaxed first.", "Al₃Sc is indexed in Pm-3m, with a = 4.079 Å, as DFT relaxed it. It started from the Materials Project's entry mp-2121, which PET-MAD relaxed first."], "structure_relaxed_by_PET_MAD": {"cell_angstrom": [[-8.702, 5.028, 0.0], [-8.702, -5.028, 0.0], [0.0, 0.0, 27.36]], "elements": ["Ta", "Ta", "Ta", "Ta", "Ta", "Ta", "Si", "Si", "Si", "Si", "Ta", "Ta", "Ta", "Ta", "Si", "Si", "Ta", "Ta", "Ta", "Ta", "Si", "Si", "Ta", "Ta", "Ta", "Ta", "Ta", "Ta", "Si", "Si", "Si", "Si", "Ta", "Ta", "Ta", "Ta", "Ta", "Ta", "Si", "Si", "Ta", "Ta", "Ta", "Ta", "Si", "Si", "Ta", "Ta", "Al", "Al", "Al", "Al", "Al", "Al", "Al", "Al", "Al", "Sc", "Sc", "Sc", "Al", "Al", "Al", "Al", "Al", "Al", "Al", "Al", "Al", "Sc", "Sc", "Sc", "Al", "Al", "Al", "Al", "Al", "Al", "Al", "Al", "Al", "Sc", "Sc", "Sc", "Al", "Al", "Al", "Al", "Al", "Al", "Al", "Al", "Al", "Sc", "Sc", "Sc"], "positions_angstrom": [[-6.525, 0.607, 5.5], [-15.227, 0.607, 5.5], [-9.463, -0.516, 5.949], [-9.463, 4.512, 5.949], [-12.288, -0.515, 5.953], [-3.586, -0.515, 5.953], [-4.317, 1.955, 5.599], [-13.018, 1.955, 5.599], [-8.735, -3.074, 5.601], [-8.735, 1.954, 5.601], [-6.526, 3.147, 6.502], [-6.526, -1.881, 6.502], [-10.878, -3.156, 7.152], [-10.878, 1.872, 7.152], [-8.704, -1.888, 7.974], [-8.704, 3.14, 7.974], [-5.096, 0.658, 7.954], [-13.798, 0.658, 7.954], [-7.957, 0.658, 7.955], [-7.957, -4.37, 7.955], [-13.05, -1.888, 7.974], [-4.348, -1.888, 7.974], [-10.877, -0.586, 8.684], [-2.175, -0.586, 8.684], [-6.527, 3.043, 9.477], [-6.525, -1.985, 9.478], [-9.481, -3.185, 10.123], [-9.471, 1.853, 10.129], [-13.105, -0.638, 10.139], [-4.396, -0.651, 10.17], [-8.65, -0.637, 10.137], [-8.657, 4.379, 10.168], [-3.576, 1.841, 10.124], [-12.286, 1.851, 10.13], [-6.498, 0.672, 11.018], [-15.257, 0.673, 11.017], [-10.876, -0.642, 11.462], [-2.174, -0.648, 11.48], [-8.756, -4.46, 12.51], [-8.716, 0.543, 12.391], [-13.772, -1.974, 12.31], [-5.025, -1.931, 12.459], [-8.033, 3.099, 12.455], [-7.983, -1.975, 12.307], [-4.297, 0.566, 12.513], [-13.039, 0.542, 12.392], [-10.879, -3.008, 12.68], [-10.878, 1.92, 12.703], [-17.928, 2.042, 14.784], [-15.181, 7.076, 14.58], [-12.383, 2.08, 14.886], [-15.279, 2.046, 14.579], [-21.233, 2.048, 14.783], [-9.373, 2.08, 14.887], [-16.634, -0.42, 14.866], [-13.823, 4.611, 14.867], [-19.58, 4.548, 14.294], [-16.621, 4.594, 14.846], [-13.839, -0.432, 14.848], [-10.88, 4.566, 14.506], [-18.138, 5.44, 17.118], [-15.268, 0.412, 17.143], [-12.312, 5.422, 17.07], [-15.192, 5.44, 17.143], [-12.321, 0.412, 17.119], [-18.15, 0.393, 17.074], [-16.673, 2.891, 17.139], [-22.485, 2.891, 17.141], [-10.877, 2.952, 17.134], [-7.957, 2.894, 17.199], [-13.802, 2.894, 17.199], [-19.582, 2.961, 17.072], [-15.23, 3.749, 19.505], [-21.031, 3.749, 19.505], [-9.428, 3.749, 19.505], [-18.13, 3.749, 19.505], [-15.23, -1.279, 19.505], [-12.329, 3.749, 19.505], [-16.68, 6.263, 19.505], [-13.779, 1.235, 19.505], [-19.58, 1.235, 19.505], [-16.68, 1.235, 19.505], [-13.779, 6.263, 19.505], [-10.879, 1.235, 19.505], [-18.13, 2.073, 21.86], [-15.23, 7.101, 21.86], [-12.329, 2.073, 21.86], [-15.23, 2.073, 21.86], [-21.031, 2.073, 21.86], [-9.428, 2.073, 21.86], [-16.68, -0.441, 21.86], [-13.779, 4.587, 21.86], [-19.581, 4.587, 21.86], [-16.68, 4.587, 21.86], [-13.779, -0.441, 21.86], [-10.879, 4.587, 21.86]]}, "structure_relaxed_by_DFT": {"cell_angstrom": [[-8.702, 5.028, 0.0], [-8.702, -5.028, 0.0], [0.0, 0.0, 27.36]], "elements": ["Ta", "Ta", "Ta", "Ta", "Ta", "Ta", "Si", "Si", "Si", "Si", "Ta", "Ta", "Ta", "Ta", "Si", "Si", "Ta", "Ta", "Ta", "Ta", "Si", "Si", "Ta", "Ta", "Ta", "Ta", "Ta", "Ta", "Si", "Si", "Si", "Si", "Ta", "Ta", "Ta", "Ta", "Ta", "Ta", "Si", "Si", "Ta", "Ta", "Ta", "Ta", "Si", "Si", "Ta", "Ta", "Al", "Al", "Al", "Al", "Al", "Al", "Al", "Al", "Al", "Sc", "Sc", "Sc", "Al", "Al", "Al", "Al", "Al", "Al", "Al", "Al", "Al", "Sc", "Sc", "Sc", "Al", "Al", "Al", "Al", "Al", "Al", "Al", "Al", "Al", "Sc", "Sc", "Sc", "Al", "Al", "Al", "Al", "Al", "Al", "Al", "Al", "Al", "Sc", "Sc", "Sc"], "positions_angstrom": [[-6.525, 0.607, 5.5], [-15.227, 0.607, 5.5], [-9.463, -0.516, 5.949], [-9.463, 4.512, 5.949], [-12.288, -0.515, 5.953], [-3.586, -0.515, 5.953], [-4.317, 1.955, 5.599], [-13.018, 1.955, 5.599], [-8.735, -3.074, 5.601], [-8.735, 1.954, 5.601], [-6.526, 3.147, 6.502], [-6.526, -1.881, 6.502], [-10.878, -3.156, 7.152], [-10.878, 1.872, 7.152], [-8.704, -1.888, 7.974], [-8.704, 3.14, 7.974], [-5.096, 0.658, 7.954], [-13.798, 0.658, 7.954], [-7.957, 0.658, 7.955], [-7.957, -4.37, 7.955], [-13.05, -1.888, 7.974], [-4.348, -1.888, 7.974], [-10.877, -0.586, 8.684], [-2.175, -0.586, 8.684], [-6.527, 3.076, 9.478], [-6.526, -1.952, 9.478], [-9.45, -3.193, 10.143], [-9.448, 1.852, 10.139], [-13.096, -0.634, 10.147], [-4.388, -0.65, 10.187], [-8.658, -0.635, 10.147], [-8.665, 4.377, 10.187], [-3.602, 1.836, 10.143], [-12.305, 1.853, 10.139], [-6.487, 0.654, 10.973], [-15.267, 0.654, 10.972], [-10.877, -0.623, 11.483], [-2.176, -0.642, 11.505], [-8.746, -4.453, 12.528], [-8.697, 0.56, 12.351], [-13.798, -1.96, 12.278], [-5.032, -1.915, 12.467], [-8.019, 3.113, 12.468], [-7.955, -1.961, 12.277], [-4.306, 0.576, 12.528], [-13.057, 0.561, 12.352], [-10.877, -2.997, 12.693], [-10.877, 1.931, 12.692], [-17.904, 2.076, 14.783], [-15.189, 7.181, 14.681], [-12.375, 2.141, 14.883], [-15.267, 2.154, 14.682], [-21.256, 2.076, 14.783], [-9.38, 2.142, 14.883], [-16.619, -0.379, 14.873], [-13.841, 4.649, 14.872], [-19.583, 4.568, 14.342], [-16.658, 4.675, 14.794], [-13.802, -0.354, 14.796], [-10.878, 4.627, 14.553], [-18.135, 5.457, 17.111], [-15.24, 0.428, 17.142], [-12.323, 5.447, 17.087], [-15.219, 5.456, 17.142], [-12.324, 0.428, 17.111], [-18.136, 0.419, 17.088], [-16.668, 2.93, 17.123], [-22.492, 2.93, 17.123], [-10.878, 2.978, 17.138], [-7.966, 2.921, 17.183], [-13.791, 2.921, 17.183], [-19.58, 2.968, 17.022], [-15.229, 3.762, 19.489], [-21.03, 3.762, 19.489], [-9.428, 3.762, 19.489], [-18.13, 3.762, 19.489], [-15.229, -1.267, 19.489], [-12.329, 3.762, 19.489], [-16.68, 6.276, 19.489], [-13.779, 1.247, 19.489], [-19.58, 1.247, 19.489], [-16.68, 1.247, 19.489], [-13.779, 6.276, 19.489], [-10.878, 1.247, 19.489], [-18.13, 2.085, 21.844], [-15.229, 7.114, 21.844], [-12.329, 2.085, 21.844], [-15.229, 2.085, 21.844], [-21.03, 2.085, 21.844], [-9.428, 2.085, 21.844], [-16.68, -0.429, 21.844], [-13.779, 4.6, 21.844], [-19.58, 4.6, 21.844], [-16.68, 4.6, 21.844], [-13.779, -0.429, 21.844], [-10.878, 4.6, 21.844]]}, "work_of_adhesion_is_capped": "The calculated work to part is larger than the metal's own work of cohesion, so the work of adhesion is the latter. The work to part is the interface's, and a margin of under about 0.1 J/m² doesn't settle which would break first.", "run_times": ["search of a film's placings with PET-MAD (96 atoms): 72 s on 16 vCPUs (AMD EPYC).", "r²SCAN+rVV10 relaxation of a slab, 5 runs (48 to 96 atoms): 32 to 159 s each on 16 vCPUs (AMD EPYC, Intel Xeon)."]}